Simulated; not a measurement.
{"formula": "BaZrO3", "space_group": "Pm-3m", "property": "relaxed structure and ground state", "method": {"name": "r²SCAN", "program": "VASP 6.6.1", "in_general": "The crystal is relaxed with density functional theory in VASP, a plane-wave PAW code, using r²SCAN, a meta-GGA functional, with spin. DFT starts from a learned potential's guess (PET-MAD or PET-OMat) where that lies near the starting structure, and from the starting structure too where the guess goes far. A few collinear magnetic orders are tried wherever a moment survives, and the relaxation keeps the starting symmetry unless such an order lowers it. All this is at 0 K, for perfectly ordered crystals, without zero-point energy, spin–orbit coupling, a Hubbard U or long-range dispersion forces. VASP gives the energies, forces and stresses, and our own optimiser moves the atoms and the cell, with the stress corrected for the finite cutoff."}, "values": {"volume_Å3_per_atom": 14.88, "density_g_per_cm3": 6.17, "formation_energy_eV_per_atom": -3.605, "cohesive_energy_eV_per_atom": 6.83, "band_gap_eV": 3.72, "least_direct_gap_eV": 3.95, "magnetic_order": "none"}, "structure": {"cell": {"a": 4.206}, "sites": [["Ba", "1a", 0, 0, 0], ["Zr", "1b", 0.5, 0.5, 0.5], ["O", "3c", 0, 0.5, 0.5]], "relaxed_in": "r²SCAN", "starting_structure": "a measured one from the Crystallography Open Database", "before_relaxation": {"space_group": "Pm-3m", "cell": {"a": 4.191}, "sites": [["Ba", "1a", 0, 0, 0], ["Zr", "1b", 0.5, 0.5, 0.5], ["O", "3c", 0, 0.5, 0.5]]}}, "measured": ["Measured at an unlisted temperature: a = 4.191 Å (Levin et al., Journal of Solid State Chemistry 175, 170, 2003; COD 1532743). The relaxed volume is 1.1% larger."], "notes_on_the_results": {"notes": ["Relaxed BaZrO₃: space group Pm-3m, 5 atoms in the primitive cell, 14.88 Å³ per atom, 6.17 g/cm³", "Neighbours: Ba has 12 O at 2.97 Å [BaO₁₂ cuboctahedron]. Zr has 6 O at 2.10 Å [ZrO₆ octahedron]. O has 2 Zr at 2.10 Å (180° apart) and 4 Ba at 2.97 Å. The shortest Ba–Zr distance is 3.64 Å.", "Formation energy: −3.605 eV per atom, from bcc Ba (space group Im-3m), ω-Zr (space group P6/mmm, lower in r²SCAN than its usual form) and O₂ molecules.", "Cohesive energy: 6.83 eV per atom, from free atoms. The elements' own are Ba 2.03, Zr 5.68, O 2.81. These all leave out spin–orbit coupling, which usually lowers a free atom's energy more than a bound one's, and so would probably lower the crystal's cohesive energy by up to about 0.02 eV per atom.", "Magnetism: no moments survive from a start with parallel spins.", "Band gap (r²SCAN): 3.72 eV, indirect, from R to Γ. The least direct gap is 3.95 eV, at Γ."]}, "run_times": {"this_calculation": ["VASP, r²SCAN single point, 2 runs (5 atoms): 28 s (54 k-points, spin-polarised, light settings) and 28 s (256 k-points) on 4 vCPUs (AMD EPYC).", "The learned potential PET-OMat, finite-difference Hessian to precondition DFT's relaxation (5 atoms): 10 s on 4 vCPUs (AMD EPYC).", "VASP, r²SCAN relaxation (5 atoms, 54 k-points, 2 steps): 46 s on 4 vCPUs (AMD EPYC).", "VASP, r²SCAN single point with band energies (5 atoms, 128 k-points, bands at 52 k-points): 43 s on 4 vCPUs (Intel Xeon).", "Together these used 10 vCPU-minutes."]}}